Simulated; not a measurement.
{"formula": "NdMgCu4", "space_group": "F-43m", "property": "plasma frequency and Fermi velocity", "method": {"name": "r²SCAN", "program": "Our DFT code and BoltzTraP2 26.3.1", "known_error": "In our tests on 28 metals, its plasma frequencies missed the measured ones by 13% in the median and were mostly too high, most of all in the magnets Fe and FeSn, at 1.7 and 2.6 times the measured."}, "notes": ["BoltzTraP2 interpolated the bands from 455 irreducible k-points. The sums over the Fermi surface are at 300 K, without spin–orbit coupling. The plasma frequency is Drude's, unscreened. All electrons are taken to have one mean free path λ, which isn't calculated. Correlations that make electrons heavier are left out.", "The remaining notes are on the crystal's structure and ground state.", "Nd is calculated as trivalent, with its 4f electrons held in the core, so their moment and levels are left out. Its PAW file is pslibrary's, regenerated with an added f projector that was set by agreement with VASP."], "values": {"plasma_frequency_eV": 4.41, "rms_fermi_velocity_1e5_m_per_s": 5.28, "resistivity_times_mean_free_path_1e-16_ohm_m2": 13.7}, "structure": {"cell": {"a": 7.268}, "sites": [["Nd", "4a", 0, 0, 0], ["Mg", "4c", 0.25, 0.25, 0.25], ["Cu", "16e", 0.6229, 0.6229, 0.6229]], "relaxed_in": "r²SCAN", "starting_structure": "a calculated one from the Materials Project"}, "ground_state": {"method": "r²SCAN", "program": "our DFT code", "energy_above_hull_meV_per_atom": 0, "magnetic_order_without_4f_moments": "none"}, "notes_on_the_results": {"notes": ["On their own k-mesh, these sums have 0.43 states per eV and atom at the Fermi level."]}, "run_times": {"this_property": ["Our DFT code, r²SCAN single point with band energies, 6 runs (6 atoms, 8×8×8 k-mesh): from 12 s (bands at 84 k-points) to 53 s (bands at 320 k-points) on 4 vCPUs (AMD EPYC), summing to 3.1 min.", "Our DFT code, r²SCAN single point with band energies (6 atoms, 8×8×8 k-mesh, bands at 455 k-points): 11 s on 16 vCPUs (AMD EPYC).", "BoltzTraP2, band interpolation and Boltzmann transport, 4 runs (6 atoms, 5 bands): from 7 s (35 irreducible k-points) to 10 s (455 irreducible k-points) on 4 vCPUs (AMD EPYC), summing to 33 s.", "Together these used 18 vCPU-minutes."]}}